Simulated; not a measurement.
{"formula": "RhIrGa2", "space_group": "P4/mmm", "property": "relaxed structure and formation energy", "method": {"name": "r²SCAN", "program": "our DFT code", "known_error": "On alloys and other crystals with few anions or none in our tests, it missed measured formation enthalpies by 0.05 eV per atom and volumes by 1.5% on average. Its competing phases and elements may have used any of our builds. Put on one zero, their energies agreed within 0.13 meV per atom in nine of ten, but about one magnetic run in fifty ended in another state."}, "notes": ["A learned potential took the relaxation's first steps, and DFT finished it. No distortion of lower symmetry was looked for, except any that an order of spins or orbitals brings, so the crystal may be unstable against one.", "The values with spin–orbit coupling rest on a further run, with no atom moved. All the others leave it out. In our tests on six compounds, our DFT code and VASP differed by 0.01 eV per atom on average in the coupling's effect on the formation energy.", "The hull is built from a list of measured and predicted phases of these elements, in the same method. Most of those were relaxed by a learned potential and then loosely by DFT, which in a few left the potential's cell as it was.", "In our tests the cohesive energies of 22 transition metals missed by 0.4 eV per atom on average, and a compound carries its elements' errors in proportion.", "The states at the Fermi level are averaged over about 0.1 eV.", "The formation energy is relative to fcc Rh, fcc Ir and α-Ga."], "caution": "Some of these results are doubtful; see the notes after them.", "structure": {"cell": {"a": 4.279, "c": 2.993}, "sites": [["Rh", "1a", 0, 0, 0], ["Ir", "1c", 0.5, 0.5, 0], ["Ga", "2e", 0, 0.5, 0.5]], "relaxed_in": "r²SCAN", "before_relaxation": {"source": "a calculated one from the Alexandria database", "space_group": "P4/mmm", "cell": {"a": 4.332, "c": 3.019}, "sites": [["Rh", "1a", 0, 0, 0], ["Ir", "1c", 0.5, 0.5, 0], ["Ga", "2e", 0, 0.5, 0.5]]}}, "values": {"formation_energy_eV_per_atom": -0.581, "energy_above_hull_meV_per_atom": 4, "cohesive_energy_eV_per_atom": 5.14, "band_gap_eV": 0.0, "states_at_fermi_level_per_eV_per_atom": 0.43, "unenhanced_sommerfeld_coefficient_mJ_per_K2_per_mol_of_atoms": 1.01, "density_g_per_cm3": 13.16, "volume_Å3_per_atom": 13.7, "magnetic_order": "none", "formation_energy_with_spin_orbit_eV_per_atom": -0.565, "band_gap_with_spin_orbit_eV": 0.0, "states_at_fermi_level_with_spin_orbit_per_eV_per_atom": 0.45, "dimensions_of_bonding": 3, "is_polar": false, "nearest_neighbours_Å": {"Ir–Ga": 2.61, "Rh–Ga": 2.61}, "neighbours": {"Rh": "8 Ga at 2.61 Å, 2 Rh at 2.99 Å and 4 Ir at 3.03 Å", "Ir": "8 Ga at 2.61 Å, 2 Ir at 2.99 Å and 4 Rh at 3.03 Å", "Ga": "4 Rh at 2.61 Å, 4 Ir at 2.61 Å and 6 Ga (2 at 2.99 and 4 at 3.03 Å)"}, "lowest_mixture_of_other_formulas": [{"formula": "Rh5IrGa6", "space_group": "Immm", "share_of_atoms": 0.6, "formation_energy_eV_per_atom": -0.681, "structure_is_from": "Alexandria"}, {"formula": "IrGa", "space_group": "C2/m", "share_of_atoms": 0.4, "formation_energy_eV_per_atom": -0.441, "structure_is_by_analogy": true}], "energy_above_that_mixture_meV_per_atom": 4}, "notes_on_the_results": {"notes": ["The IrGa in the mixture lies 11 meV per atom below a measured form, which is in space group Pm-3m (COD 1523837).", "Another structure of this formula, one from the Materials Project in space group Fm-3m, lies 5 meV per atom below the crystal, which counts as a tie, and has nearly the same volume.", "No lower state came from starting with parallel or opposed spins. The first, coarse run had moments, which died in the relaxation."]}, "run_times": {"relaxation_and_ground_state": ["The learned potential PET-MAD, first guess at the structure, which DFT may not use (4 atoms): 13 s on 4 vCPUs (AMD EPYC).", "Our DFT code, r²SCAN single point, 9 runs: from 7 s (4 atoms, 160 k-points, spin-polarised) to 23 s (8 atoms, 256 k-points, spin-polarised, light settings) on 4 vCPUs, summing to 2.2 min.", "Our DFT code, r²SCAN relaxation, 2 runs (4 atoms, 648 k-points, spin-polarised, 4 steps): 16 to 27 s each on 4 vCPUs.", "Our DFT code, r²SCAN relaxation (4 atoms, 3,630 k-points, 5 steps): 9 s on 16 vCPUs (AMD EPYC).", "Our DFT code, r²SCAN single point with band energies (4 atoms, 784 k-points, bands at 354 k-points): 12 s on 4 vCPUs (AMD EPYC).", "Our DFT code, r²SCAN single point with density of states (4 atoms, 2,662 k-points): 29 s on 4 vCPUs (Intel Xeon).", "Our DFT code, r²SCAN+SOC single point with density of states (4 atoms, 2,662 k-points): 15 s on 16 vCPUs (AMD EPYC).", "Together these used 22 vCPU-minutes."]}}